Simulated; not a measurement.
{"formula": "OsO2", "space_group": "P4_2/mnm", "property": "relaxed structure and ground state", "method": {"name": "r²SCAN", "program": "dft", "spin_orbit_shift_from": {"band gap": "r²SCAN+SOC", "formation energy": "r²SCAN+SOC"}, "in_general": "The crystal is relaxed with density functional theory in a plane-wave PAW code, using r²SCAN, a meta-GGA functional, with spin. DFT starts from a learned potential's guess (PET-MAD or PET-OMat) where that lies near the starting structure, and from the starting structure too where the guess goes far. A few collinear magnetic orders are tried wherever a moment survives, and the relaxation keeps the starting symmetry unless such an order lowers it. All this is at 0 K, for perfectly ordered crystals, without zero-point energy, spin–orbit coupling, a Hubbard U or long-range dispersion forces."}, "structure": {"cell": {"a": 4.466, "c": 3.193}, "sites": [["Os", "2a", 0, 0, 0], ["O", "4f", 0.3081, 0.3081, 0]], "relaxed_in": "r²SCAN", "starting_structure": "a measured one from the Crystallography Open Database", "before_relaxation": {"space_group": "P4_2/mnm", "cell": {"a": 4.5, "c": 3.184}, "sites": [["Os", "2a", 0, 0, 0], ["O", "4f", 0.3081, 0.3081, 0]]}}, "values": {"volume_Å3_per_atom": 10.62, "density_g_per_cm3": 11.59, "formation_energy_eV_per_atom": -1.048, "cohesive_energy_eV_per_atom": 5.65, "band_gap_eV": 0.0, "formation_energy_with_spin_orbit_eV_per_atom": -1.076, "band_gap_with_spin_orbit_eV": 0.0, "magnetic_order": "none"}, "measured": ["Measured at an unlisted temperature: a = 4.500 Å and c = 3.184 Å (Baur and Khan, Acta Crystallographica B, 1971; COD 9007542). The relaxed volume is 1.2% smaller. In the measured cell, the relaxed fractional coordinates put every atom within 0.01 Å of its measured place."], "notes_on_the_results": {"notes": ["Relaxed OsO₂: space group P4_2/mnm, 6 atoms in the primitive cell, 10.62 Å³ per atom, 11.59 g/cm³", "Neighbours: Os has 6 O (2 at 1.95 and 4 at 2.00 Å) [OsO₆ octahedron, angles 74 to 106°]. O has 3 Os (1 at 1.95 and 2 at 2.00 Å). The shortest Os–Os distance is 3.19 Å.", "Formation energy: −1.048 eV per atom, from hcp Os (space group P6_3/mmc) and O₂ molecules.", "Magnetism: no moments.", "This is the lowest state found from eight collinear starts. On the structure relaxed from parallel spins, rougher runs with fewer k-points give the states these energies in meV per Os, by the share of Os–Os pairs that are opposed: all at 3.54 Å (0.4 μB on Os), −0.1; no moments, 0. With each relaxed and with the full k-points, none of them keeps its moments.", "Band gap (r²SCAN): none, so it is a metal. The density of states at the Fermi level, averaged over about 0.1 eV, is 0.35 per eV per atom.", "In r²SCAN it is a metal with spin–orbit coupling and without it. The coupling lowers the density of states at the Fermi level by 0.03 per eV per atom, to 0.32.", "In r²SCAN the coupling lowers the formation energy by 0.028 eV per atom, to −1.076."]}, "run_times": {"this_calculation": ["r²SCAN single point, 13 runs: from 3 s (6 atoms, 300 k-points, light settings) to 12 s (12 atoms, 192 k-points, spin-polarised, light settings) on 4 vCPUs (AMD EPYC), summing to 75 s.", "r²SCAN single point (12 atoms, 192 k-points, spin-polarised, light settings): 7 s on 16 vCPUs (AMD EPYC).", "r²SCAN relaxation (6 atoms, 588 k-points, 6 steps): 9 s on 4 vCPUs (AMD EPYC).", "r²SCAN relaxation, 2 runs (6 atoms, 588 k-points, spin-polarised, 2 steps): 4 to 7 s each on 16 vCPUs (AMD EPYC).", "r²SCAN single point with band energies (6 atoms, 686 k-points, bands at 312 k-points): 16 s on 4 vCPUs (Intel Xeon Platinum 8259CL).", "r²SCAN single point with density of states (6 atoms, 441 k-points, 3,528-point k-mesh for the density of states): 5 s on 4 vCPUs (AMD EPYC 9R45).", "r²SCAN+SOC single point with density of states (6 atoms, 441 k-points, 3,528-point k-mesh for the density of states): 24 s on 4 vCPUs (Intel Xeon 6975P-C).", "Together these used 13 vCPU-minutes."]}}